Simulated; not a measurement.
{"formula": "Bi2SbS4Br", "space_group": "C2/m", "property": "Bader charges", "method": {"name": "r²SCAN+rVV10, with Bader's analysis of the density", "program": "our DFT code", "known_error": "In our tests on over 100 crystals, our DFT code's and VASP's mean charges of an element differed by 0.01 e in the median, and by about 0.3 e at most, in perchlorates, where our DFT code's match a calculation with all the electrons."}, "notes": ["Sites are numbered by element in the order of the structure's list, and are given only where an element's atoms differ by 0.05 e or more.", "A Bader charge is not an oxidation state: in a salt it's usually smaller, and in an alloy it also counts how the atoms share the space.", "Our own script averages the atoms' charges, and gives any maximum of the density on a bond between two like atoms of a non-metal or metalloid to those atoms.", "The values leave out spin–orbit coupling.", "The remaining notes are on the crystal's structure and ground state.", "Without spin–orbit coupling, the gap in r²SCAN+rVV10 of a compound of Pb, Bi or Po can be far wider than the real one, as it is in PbTe and Bi₂Te₃.", "With spin–orbit coupling a gap in r²SCAN+rVV10 is usually too narrow, so it needn't be nearer the real one than the gap without."], "values": {"mean_charges_e": {"Bi": 1.39, "Sb": 1.3, "S": -0.87, "Br": -0.62}, "charges_of_unlike_sites_e": {"S1": -0.84, "S2": -0.9}, "mean_basin_volumes_Å3": {"Bi": 21.8, "Sb": 20.1, "S": 25.3, "Br": 31.4}}, "structure": {"cell": {"a": 12.74, "b": 3.976, "c": 8.444, "beta": 113.22}, "sites": [["Bi", "4i", 0.2082, 0, 0.7216], ["Sb", "2a", 0, 0, 0], ["S", "4i", 0.1648, 0, 0.3273], ["S", "4i", 0.369, 0, 0.0551], ["Br", "2d", 0, 0.5, 0.5]], "relaxed_in": "r²SCAN+rVV10", "starting_structure": "a calculated one, made by putting other elements into a structure from the Materials Project or the Crystallography Open Database and relaxing it with the learned potential PET-OMat"}, "ground_state": {"method": "r²SCAN+rVV10", "program": "our DFT code", "energy_above_hull_meV_per_atom": 29, "magnetic_order": "none"}, "run_times": {"this_property": ["Our DFT code, r²SCAN+rVV10 single point with Bader charges (8 atoms, 225 k-points): 15 s on 4 vCPUs (AMD EPYC)."]}}